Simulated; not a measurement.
{"formula": "C16H30Cl4N4O2U", "space_group": "P-1", "property": "orbital make-up of the electronic states", "method": {"name": "r²SCAN+rVV10, with Löwdin's projections of the states", "program": "our DFT code", "known_error": "In our tests on 61 crystals, our DFT code and VASP agreed within 0.05 eV on a centre and 1 point on a share nine times in ten, but another choice of orbitals often changes a share by 10 to 60% of itself, and typically moves a centre by 0.1 eV, or by 0.3 for an early metal's d and 0.7 for a metal's p."}, "notes": ["Our DFT code projects the states on free atoms' orbitals, made orthogonal by Löwdin's method, and our own script averages over energy, so counts and shares are approximate.", "A shell's centre is the mean energy of the middle 80% of its filled states, over all its element's atoms, and its marks are the means around their 10% and 90% points. Its count includes its share of the bonds, so a formally empty shell has one too.", "Energies are from the valence-band top, and states are counted down to −12 eV. A shell may have gaps between its marks, so its centre is a mean and needn't be a level. Weight in a distant band can pull a mark far out, and the centre too.", "In reality the 5f states of U are much changed by spin–orbit coupling and by correlation, which are left out, so their figures are only a rough guide.", "The shares of the highest filled and the lowest empty state are means over any states that are degenerate with them. Those within 0.3 eV can differ, since a flatter band nearby can outweigh that state.", "The rest of the states lies in shells that aren't named, such as most elements' outer s, or in no orbital, as between the atoms. Most metals' empty p shells aren't projected on, so their neighbours' counts and shares take in part of that weight.", "The d shell of U is wide enough to take in part of the neighbours' states, so its weight in the filled states can be too high.", "The remaining notes are on the crystal's structure and ground state.", "In a crystal of molecules, the gap in r²SCAN+rVV10 was typically 35 to 45% narrower than by G₀W₀ in our tests.", "With spin–orbit coupling a gap in r²SCAN+rVV10 is usually too narrow, so it needn't be nearer the real one than the gap without."], "caution": "Some of these results are doubtful; see the notes after them.", "structure": {"cell": {"a": 8.848, "b": 8.781, "c": 8.891, "alpha": 75.56, "beta": 68.03, "gamma": 64.43}, "sites": [["N", "2i", 0.224, 0.291, 0.2103], ["N", "2i", 0.2583, 0.078, 0.3964], ["H", "2i", 0.1477, 0.3508, 0.003], ["H", "2i", 0.158, 0.5301, 0.7511], ["H", "2i", 0.145, 0.5234, 0.0758], ["H", "2i", 0.1674, 0.9069, 0.5781], ["H", "2i", 0.1927, 0.4799, 0.3441], ["H", "2i", 0.2351, 0.2038, 0.5855], ["H", "2i", 0.2665, 0.0459, 0.1609], ["H", "2i", 0.3169, 0.5622, 0.5691], ["H", "2i", 0.3203, 0.8226, 0.3925], ["H", "2i", 0.3394, 0.3537, 0.6613], ["H", "2i", 0.3547, 0.6198, 0.8163], ["H", "2i", 0.3931, 0.8689, 0.5325], ["H", "2i", 0.4688, 0.2348, 0.9051], ["H", "2i", 0.481, 0.3779, 1.0024], ["H", "2i", 0.4581, 0.5377, 0.292], ["U", "1a", 0, 0, 0], ["C", "2i", 0.2193, 0.3907, 0.052], ["C", "2i", 0.2156, 0.3489, 0.3446], ["C", "2i", 0.2367, 0.215, 0.4617], ["C", "2i", 0.2514, 0.1263, 0.2438], ["C", "2i", 0.2988, 0.4838, 0.6859], ["C", "2i", 0.2869, 0.9075, 0.4802], ["C", "2i", 0.4049, 0.4908, 0.7836], ["C", "2i", 0.4045, 0.3654, 0.9373], ["O", "2i", 0.0469, 0.826, 0.8987], ["Cl", "2i", 0.1259, 0.7886, 0.2353], ["Cl", "2i", 0.32, 0.0073, 0.8404]], "relaxed_in": "r²SCAN+rVV10", "starting_structure": "a measured one from the Crystallography Open Database"}, "values": {"filled_shells": {"N 2p": {"electrons_per_atom": 3.0, "centre_eV": -5.5, "lower_mark_eV": -10.1, "upper_mark_eV": -1.1}, "H 1s": {"electrons_per_atom": 0.7, "centre_eV": -4.69, "lower_mark_eV": -9.3, "upper_mark_eV": -1.7}, "U 6d": {"electrons_per_atom": 1.8, "centre_eV": -2.66, "lower_mark_eV": -3.5, "upper_mark_eV": -1.5}, "U 5f": {"electrons_per_atom": 2.7, "centre_eV": -1.61, "lower_mark_eV": -2.5, "upper_mark_eV": -0.4}, "C 2p": {"electrons_per_atom": 3.0, "centre_eV": -4.25, "lower_mark_eV": -8.3, "upper_mark_eV": -1.0}, "O 2p": {"electrons_per_atom": 4.4, "centre_eV": -2.53, "lower_mark_eV": -3.9, "upper_mark_eV": -1.0}, "Cl 3p": {"electrons_per_atom": 5.5, "centre_eV": -1.03, "lower_mark_eV": -2.1, "upper_mark_eV": -0.4}}, "shares_within_0.3_eV_of_the_valence_band_top_percent": {"C 2p": 58, "Cl 3p": 26, "U 5f": 5, "O 2p": 4, "N 2p": 3, "H 1s": 1, "the rest": 2}, "shares_within_0.3_eV_of_the_conduction_band_bottom_percent": {"U 5f": 93, "Cl 3p": 6, "the rest": 1}, "shares_of_the_highest_filled_state_percent": {"C 2p": 79, "Cl 3p": 12, "N 2p": 4, "U 5f": 1, "O 2p": 1, "H 1s": 1, "the rest": 1}, "shares_of_the_lowest_empty_state_percent": {"U 5f": 100}}, "ground_state": {"method": "r²SCAN+rVV10", "program": "our DFT code", "energy_above_hull_meV_per_atom": 153, "magnetic_order": "none"}, "notes_on_the_results": {"notes": ["What a shell has below the lowest energy that is counted, as in the 2s bands of N, O and F, is left out, so its count can be short. That limit may run through a band here, so the marks and centres of N 2p may depend on it."]}, "run_times": {"this_property": ["Our DFT code, r²SCAN+rVV10 single point with density of states (57 atoms, 48 k-points, 392-point k-mesh for the density of states): 2.3 min on 16 vCPUs (AMD EPYC)."]}}